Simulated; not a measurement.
{"formula": "ZnSnF4", "space_group": "P1", "property": "Mössbauer parameters", "of": {"nucleus": "119Sn"}, "method": {"name": "r²SCAN", "program": "dft", "known_error": "In our tests its isomer shifts missed 27 measured ones by 0.12 mm/s on average, and its splittings were typically a quarter off, and too large for tin(II)."}, "notes": ["The parameters are for atoms at rest. Velocities are for the γ ray of 23.87 keV. The splitting has the sign of eQVzz, for the excited level's tabulated quadrupole moment Q of −132 mb (Stone, IAEA, INDC(NDS)-0833, 2021). A site's number counts its element's sites in the structure's order.", "The isomer shift is against CaSnO₃ or SnO₂, from the density at the nucleus by a straight line that is fitted to the measured shifts of 27 sites. How well it ranks similar crystals hasn't been tested.", "Spin–orbit coupling is left out, which can move the gradients at and beside Sn. In our tests it moved some heavy elements' by next to nothing, and Bi's in Bi₂Se₃ by over half.", "The remaining notes are on the crystal's structure and ground state.", "The gap of a halide in r²SCAN is typically 25 to 35% too narrow, by our tests."], "caution": "The crystal's structure or ground state is in some doubt; see the notes after the results.", "structure": {"cell": {"a": 4.977, "b": 5.552, "c": 7.033, "alpha": 108.06, "beta": 107.65, "gamma": 90.79}, "sites": [["Zn", "1a", 0, 0, 0], ["Zn", "1a", 0.4938, 0.5338, 0.9866], ["Sn", "1a", 0.2299, 0.5837, 0.3873], ["Sn", "1a", 0.7767, 0.1784, 0.5705], ["F", "1a", 0.0343, 0.9417, 0.7019], ["F", "1a", 0.1507, 0.4289, 0.7158], ["F", "1a", 0.261, 0.7843, 0.129], ["F", "1a", 0.3115, 0.3084, 0.1062], ["F", "1a", 0.6678, 0.7489, 0.8743], ["F", "1a", 0.7358, 0.2587, 0.8878], ["F", "1a", 0.8146, 0.6658, 0.273], ["F", "1a", 0.9926, 0.2081, 0.2996]], "relaxed_in": "r²SCAN", "starting_structure": "a calculated one from the Alexandria database"}, "values": {"sites": {"Sn1": {"isomer_shift_mm_per_s": 3.66, "quadrupole_splitting_mm_per_s": 1.53, "Vzz_1e21_V_per_m2": -17.9, "asymmetry": 0.45, "Vzz_axis": "at 38° to its shortest bond (to F)"}, "Sn2": {"isomer_shift_mm_per_s": 3.43, "quadrupole_splitting_mm_per_s": 2.09, "Vzz_1e21_V_per_m2": -24.8, "asymmetry": 0.31, "Vzz_axis": "at 37° to its shortest bond (to F)"}}, "mean_isomer_shift_mm_per_s": 3.55}, "ground_state": {"method": "r²SCAN", "program": "dft", "energy_above_hull_meV_per_atom": 35, "magnetic_order": "none"}, "notes_on_the_results": {"notes": ["By Löwdin's projections, Sn1's valence shell holds 1.79 s and 1.10 p electrons, of which the p orbital along the axis of Vzz holds 0.47 electrons, and the two across it 0.32 each on average; Sn2's valence shell holds 1.76 s and 1.12 p electrons, of which the p orbital along the axis of Vzz holds 0.51 electrons, and the two across it 0.30 each on average. These counts move charge from anions to cations, so they compare only between sites with like neighbours, and to about 0.03 electron. In our tests such counts followed large changes of a gradient, but not always those of about 10%. In a few test crystals an s electron was worth about +3.6 mm/s of shift, and a p electron −0.4.", "The remaining notes are on the crystal's structure and ground state.", "Another structure of this formula, one from Alexandria in space group P-1, lies 16 meV per atom below the crystal."]}, "run_times": {"this_property": ["r²SCAN single point with electric field gradients (12 atoms, 240 k-points): 14 s on 16 vCPUs (AMD EPYC).", "r²SCAN single point (12 atoms, 240 k-points): 19 s on 16 vCPUs (AMD EPYC).", "Together these used 8.8 vCPU-minutes."]}}